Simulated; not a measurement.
{"formula": "LaP5", "space_group": "P2_1/m", "property": "large polarons", "method": {"name": "r²SCAN, by Fröhlich's model and Feynman's solution of it, from the band masses, the Born charges and the vibrations at Γ", "program": "dft", "known_error": "In our tests on six simple semiconductors and halides, the electrons' coupling lay within 20% of the value that follows from measurements in five (listed by Devreese, arXiv:cond-mat/0004497) and was half of it in CuCl (whose measured phonon we took from memory), and holes, edges of d or f bands and compounds of Pb, Bi or Po weren't tested."}, "notes": ["Masses are in electron masses, at the polar phonons' energy from each band edge, and α is the Fröhlich coupling. The model leaves out short-range forces, which can trap a carrier whatever its α.", "Here k is in the reciprocal vectors of the cell that is given."], "caution": "Some of these results are doubtful; see the notes after them.", "structure": {"cell": {"a": 5.575, "b": 9.707, "c": 10.023, "beta": 104.26}, "sites": [["La", "2e", 0.1183, 0.25, 0.473], ["La", "2e", 0.1465, 0.25, 0.9951], ["P", "2e", 0.5623, 0.25, 0.344], ["P", "2e", 0.588, 0.25, 0.8557], ["P", "4f", 0.0848, 0.5337, 0.842], ["P", "4f", 0.1293, 0.5409, 0.361], ["P", "4f", 0.444, 0.5846, 0.8089], ["P", "4f", 0.4719, 0.5933, 0.3095]], "relaxed_in": "r²SCAN", "starting_structure": "a calculated one from the Materials Project"}, "values": {"electron_frohlich_coupling": null, "electron_polaron_binding_meV": null, "electron_polaron_mass_m_e": null, "hole_frohlich_coupling": 0.439, "hole_polaron_binding_meV": 9.9, "hole_polaron_mass_m_e": 0.68, "mean_longitudinal_polar_phonon_meV": 22}, "ground_state": {"method": "r²SCAN", "program": "dft", "energy_above_hull_meV_per_atom": 0, "magnetic_order": "none"}, "notes_on_the_results": {"notes": ["ε∞ is 12.04 and ε₀ is 16.1, and 1/ε∞ − 1/ε₀, as a mean over directions, is 0.0208. The longitudinal polar modes that screen most lie between 15 and 39 meV.", "Electrons, at Γ: the conductivity mass is 0.42, and α uses ⟨√m⟩² = 0.43. Summed over the polar modes, α is 0.34, and with a mean phonon of 22 meV the length √(ħ/2mω) is 19.9 Å. The polaron is bound by 7.7 meV, and its mass is 0.45. None of these numbers for the electrons counts as a value, since in r²SCAN another valley at a point near k = (0.5, 0.17, 0), or a flat stretch of the band, lies within 0.05 eV of their edge, and the model leaves that out.", "Holes, at Γ: the conductivity mass is 0.62, and α uses ⟨√m⟩² = 0.73. Summed over the polar modes, α is 0.44, and with a mean phonon of 22 meV the length √(ħ/2mω) is 15.3 Å. The polaron is bound by 9.9 meV, and its mass is 0.68. With the band's anisotropy, the coupling is taken to add to the polaron's mass as α = 0.54 would in a round band. By direction and band, the masses run from about 0.38 to 3.1 or more, so one mass stands for them only roughly.", "With so narrow a calculated gap, ε∞ and a light band's mass can be far off, and the polarons' values with them.", "The remaining notes are on the crystal's structure and ground state.", "In r²SCAN, a gap as narrow as this crystal's is often half the real one, or less."]}, "run_times": {"this_property": ["r²SCAN DFPT Γ-point phonons, permittivity and Born charges with their ground state (24 atoms, 72 k-points, further k-points of its own for the field's response): 5.7 min on 16 vCPUs (AMD EPYC).", "r²SCAN single point with band energies, 3 runs (24 atoms, 54 k-points): from 11 s (bands at 10 k-points) to 29 s (bands at 105 k-points) on 16 vCPUs (AMD EPYC), summing to 53 s.", "Together these used 1.8 vCPU-hours."]}}